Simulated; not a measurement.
{"formula": "IrInSb", "space_group": "F-43m", "property": "Mössbauer parameters", "of": {"nucleus": "121Sb"}, "method": {"name": "r²SCAN", "program": "dft", "known_error": "In our tests its isomer shifts missed 16 measured ones by 0.5 mm/s on average, and its quadrupole couplings missed 83 measured ones of various elements, three of them Sb's, by 10% in the median."}, "notes": ["The parameters are for atoms at rest. Velocities are for the γ ray of 37.13 keV.", "The isomer shift is against InSb, from the density at the nucleus by a straight line that is fitted to the measured shifts of 16 sites. In our tests that line put InSb itself at +0.47 mm/s, and not at zero. How well it ranks similar crystals hasn't been tested.", "The values leave out spin–orbit coupling."], "values": {"sites": {"Sb": {"isomer_shift_mm_per_s": 0.39, "quadrupole_coupling_mm_per_s": 0}}}, "structure": {"cell": {"a": 6.37}, "sites": [["Ir", "4a", 0, 0, 0], ["In", "4c", 0.25, 0.25, 0.25], ["Sb", "4d", 0.75, 0.75, 0.75]], "relaxed_in": "r²SCAN", "starting_structure": "a calculated one from the Alexandria database"}, "ground_state": {"method": "r²SCAN", "program": "dft", "energy_above_hull_meV_per_atom": 84, "magnetic_order": "none"}, "notes_on_the_results": {"notes": ["By Löwdin's projections, Sb's valence shell holds 1.53 s and 3.14 p electrons. These counts move charge from anions to cations, so they compare only between sites with like neighbours, and to about 0.03 electron. In a few test crystals an s electron was worth about −19 mm/s of shift, and a p electron +1."]}, "run_times": {"this_property": ["r²SCAN single point with electric field gradients, 2 runs (3 atoms): 10 s (18×18×18 k-mesh) and 21 s (25×25×25 k-mesh) on 4 vCPUs (Intel Xeon).", "r²SCAN single point (3 atoms, 15×15×15 k-mesh): 6 s on 4 vCPUs (Intel Xeon).", "Together these used 2.5 vCPU-minutes."]}}